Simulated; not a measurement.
{"formula": "BaSr7Ca5", "space_group": "Imm2", "property": "electric field gradients and quadrupole couplings", "method": {"name": "r²SCAN", "program": "dft", "known_error": "In our tests on 74 crystals, none a known magnet or with a U, 83 quadrupole couplings lay typically 10% from the measured ones, but small ones can be far off, and in four salts with nearly degenerate d orbitals Fe's Mössbauer splittings were mostly 1.6 to 3 times too large."}, "notes": ["The gradients are those of the magnetic state, whose order, uneven filling of the orbitals or slight distortion can give a site a gradient or an asymmetry that the structure's symmetry forbids."], "caution": "Some of these results are doubtful; see the notes after them.", "structure": {"cell": {"a": 7.63, "b": 13.557, "c": 13.754}, "sites": [["Ba", "2a", 0, 0, 0], ["Sr", "2a", 0, 0, 0.3479], ["Sr", "2a", 0, 0, 0.6408], ["Sr", "2b", 0, 0.5, 0.2696], ["Sr", "4d", 0, 0.2983, 0.4954], ["Sr", "4d", 0, 0.3489, 0.9929], ["Ca", "2b", 0, 0.5, 0.7211], ["Ca", "8e", 0.2497, 0.2543, 0.7435]], "relaxed_in": "r²SCAN", "starting_structure": "a calculated one from the Alexandria database"}, "values": {"sites": null}, "ground_state": {"method": "r²SCAN", "program": "dft", "energy_above_hull_meV_per_atom": 49, "magnetic_order": "ferromagnetic", "kind_of_order_is_decided_in_this_method": false}, "notes_on_the_results": {"notes": ["The gradients are for atoms at rest. Vzz is the tensor's principal value of largest size, in 10²¹ V/m², and η its asymmetry. C_Q is the size of eQVzz/h, for ¹³⁷Ba, which has spin 3/2 and Q = +236 mb (Stone, IAEA, INDC(NDS)-0833, 2021). A site's number counts its element's sites in the structure's order. None is given as a value, since a gradient at Ba didn't settle.", "The gradient at Ba didn't settle, since its Vzz of about −0.95 changes by 1.40 on a coarser mesh of k-points.", "Vzz at other sites: Sr1 +2.32, Sr2 +2.15, Sr3 −2.32 (with η = 0.87, so of unsure sign), Sr4 −2.39, Sr5 +2.46, Ca1 −1.10, Ca2 −0.92. Vzz at Sr and Ca is unsure, since it changes much with the k-points.", "At another element's site that isn't called unsure, a coarser mesh of k-points may change the gradient by up to a quarter, or by 0.04 × 10²¹ V/m² where it is small.", "The remaining notes are on the crystal's structure and ground state.", "The magnetic order is undecided, since no order with opposed spins was tried. DFT often gives a metal weak moments that the real one lacks, so this one's may not be real."]}, "run_times": {"this_property": ["r²SCAN single point with electric field gradients, 2 runs (13 atoms, spin-polarised): 8.4 min (144 k-points) and 37 min (320 k-points) on 16 vCPUs (AMD EPYC)."]}}